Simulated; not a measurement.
{"formula": "Ru2Al3", "space_group": "I4/mmm", "property": "lattice thermal conductivity", "of": {"temperature_K": 600}, "method": {"name": "the phonons' Boltzmann equation with three-phonon, four-phonon and isotope scattering but none by electrons, and wave-like tunnelling between branches, on forces from r²SCAN", "program": "The DFT code, phono3py 4.13 and FourPhonon 1.3, with our own scripts for the force constants", "known_error": "In our test on six metals, against the lattice's part in published calculations that have the electrons' scattering, three came within 15% and three were about 2 to 4 times too high, and four carbides and nitrides that we checked for their high values were 4 to 9 times too high."}, "notes": ["The conductivity is a mean over directions, for the perfect lattice as it is at 0 K, whether or not that survives to this temperature.", "The force constants were fitted to the forces in 102 randomly displaced supercells, without the long-range forces of Born charges, which need a gap.", "In r²SCAN the crystal has no gap, or one of under 0.1 eV. Heat that electrons carry, which is most of a good metal's, is left out, and so is their scattering of phonons. In our test, InAs, InSb and black phosphorus, whose calculated gaps are under 0.1 eV, came within 13% of their measured conductivities. Cu, TiC and θ-TaN came within 15% of the lattice's part in published calculations that have that scattering, but W was 4 times as high. Al was about 2 to 3.5 times as high as published even without it.", "The strongest bonds set the cubic forces' share, which says little of a loosely held atom.", "The carriers' medians are weighted by the heat that each mode carries, and that of the free path needn't be the product of the other two. These medians follow whichever modes still carry the heat, so more scattering can raise them.", "Branches are counted from the lowest at each wavevector.", "The phonons' mesh has 2,166 wavevectors, and a listed mode's share of the heat is that of all its equivalent wavevectors together. The modes nearest Γ also stand for the longer waves that the mesh misses, so their shares, and those of the lowest frequencies, depend on the mesh.", "Tunnelling between branches is in the conductivity, and is left out of the shares of the heat and of the medians. Tunnelling isn't calculated again for any figure in grains, with one isotope or without four-phonon scattering.", "The grains' walls are taken to scatter every phonon.", "The heat capacity and the diffusivity too are the vibrations' alone.", "The supercells' electrons are smeared by 0.2 eV, which weakens any anomaly that comes from the Fermi surface.", "Wavevectors q are in the reciprocal axes of the conventional cell."], "structure": {"cell": {"a": 3.077, "c": 14.282}, "sites": [["Ru", "4e", 0, 0, 0.3942], ["Al", "2a", 0, 0, 0], ["Al", "4e", 0, 0, 0.1939]], "relaxed_in": "r²SCAN", "starting_structure": "a calculated one from the Materials Project"}, "values": {"conductivity_W_per_m_K": 7.9, "conductivity_by_axis_W_per_m_K": {"a": 9.4, "b": 9.4, "c": 4.9}, "isotopically_pure_conductivity_W_per_m_K": 8.1, "conductivity_in_100_nm_grains_W_per_m_K": 5.5, "lattice_thermal_diffusivity_mm2_per_s": 2.7, "isochoric_heat_capacity_MJ_per_m3_K": 2.95, "heat_carriers": {"median_free_path_nm": 21, "median_speed_km_per_s": 3.7, "median_lifetime_ps": 4.9, "percent_of_heat_capacity_that_carries_half_the_heat": 1.1}, "frequency_below_which_heat_is_carried_cm-1": {"50%": 98, "90%": 205}, "percent_of_heat_by_frequency_cm-1": {"0 to 50": 23, "50 to 100": 27, "100 to 150": 20, "150 to 200": 18, "200 to 250": 2, "250 to 300": 4, "300 to 350": 3, "over 350": 2}, "percent_of_heat_by_branch": {"1": 22, "2": 16, "3": 37, "4": 6, "5": 7, "6": 4, "7 to 15": 9}, "modes_that_carry_the_most_heat": [{"branch": 3, "at": "q = (1/19, 0, 0)", "equivalent_wavevectors": 4, "frequency_cm-1": 40, "speed_km_per_s": 7.0, "lifetime_ps": 110, "percent_of_heat": 12.5}, {"branch": 1, "at": "q = (1/19, 1/19, 0)", "equivalent_wavevectors": 4, "frequency_cm-1": 31, "speed_km_per_s": 3.8, "lifetime_ps": 110, "percent_of_heat": 3.3}, {"branch": 3, "at": "q = (1/19, 0, 1/3)", "equivalent_wavevectors": 8, "frequency_cm-1": 66, "speed_km_per_s": 6.5, "lifetime_ps": 10, "percent_of_heat": 2.2}, {"branch": 3, "at": "q = (2/19, 0, 0)", "equivalent_wavevectors": 4, "frequency_cm-1": 79, "speed_km_per_s": 6.6, "lifetime_ps": 26, "percent_of_heat": 2.1}, {"branch": 3, "at": "q = (0, 0, 1/3)", "equivalent_wavevectors": 2, "frequency_cm-1": 51, "speed_km_per_s": 6.3, "lifetime_ps": 28, "percent_of_heat": 1.9}, {"branch": 3, "at": "q = (1/19, 1/19, 0)", "equivalent_wavevectors": 4, "frequency_cm-1": 59, "speed_km_per_s": 7.1, "lifetime_ps": 16, "percent_of_heat": 1.7}, {"branch": 1, "at": "q = (1/19, 0, 1/3)", "equivalent_wavevectors": 8, "frequency_cm-1": 37, "speed_km_per_s": 3.7, "lifetime_ps": 21, "percent_of_heat": 1.5}, {"branch": 3, "at": "q = (2/19, 1/19, 0)", "equivalent_wavevectors": 8, "frequency_cm-1": 90, "speed_km_per_s": 6.6, "lifetime_ps": 8.9, "percent_of_heat": 1.4}], "heat_capacity_weighted_anharmonic_linewidth_percent_of_frequency": 1.6, "cubic_forces_at_classical_thermal_displacements_percent_of_harmonic": 18, "four_phonon_percent_of_heat_carrying_phonons_scattering": 7, "tunnelling_percent_of_conductivity": 3}, "ground_state": {"method": "r²SCAN", "program": "dft", "energy_above_hull_meV_per_atom": 0, "magnetic_order": "none"}, "notes_on_the_results": {"notes": ["The conductivity would be 9% higher without four-phonon scattering, and 2% lower in the relaxation-time approximation.", "Our own correction for the longest sound waves, which phono3py's mesh samples poorly, gives 10% of the conductivity.", "A separate calculation of its harmonic spectrum, by frozen waves, found no imaginary mode at its own wavevectors."]}, "run_times": {"this_property": ["Drawing of randomly displaced supercells: 1 s on 4 vCPUs (AMD EPYC).", "r²SCAN single point, 104 runs: from 6 s (20 atoms, 4×4×4 k-mesh) to 39 s (30 atoms, 64 k-points) on 16 vCPUs (AMD EPYC), summing to 31 min.", "r²SCAN single point, 2 runs (20 atoms, 54 k-points): 38 to 42 s each on 4 vCPUs (AMD EPYC).", "phono3py and FourPhonon, phonon Boltzmann transport with three-phonon scattering and randomly sampled four-phonon processes, after a fit of force constants to given forces (5 atoms, 2,166 three-phonon q-points): 3.2 min on 16 vCPUs (AMD EPYC).", "Together these used 9.1 vCPU-hours."]}}